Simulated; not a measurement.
{"formula": "Tl2AgNpCl8", "space_group": "P2/m", "property": "altermagnetism and spin splitting", "method": {"name": "r²SCAN+U (U = 1 eV on Np)", "program": "dft", "known_error": "Its classing of a given order agreed with a second analysis for all 137 antiferromagnets in our tests, so it is as sure as the calculated order and structure."}, "notes": ["In the calculated order, spins are opposed in all of the Np–Np pairs at 6.59 Å and in none at 7.01 Å. The real crystal's pattern can be another.", "The values leave out spin–orbit coupling.", "The remaining notes are on the crystal's structure and ground state.", "The moments on neptunium are the spins alone, without the orbital moment, which opposes the spin and is usually as large or larger. The real moments on neptunium, and their order, may be quite different, or they may vanish.", "r²SCAN+U can choose the wrong magnetic order, or give one to a crystal that really has none."], "caution": "The crystal's structure or ground state is in some doubt; see the notes after the results.", "structure": {"cell": {"a": 7.011, "b": 8.203, "c": 6.593, "beta": 92.42}, "sites": [["Tl", "2i", 0, 0.2314, 0], ["Ag", "1g", 0.5, 0, 0.5], ["Np", "1h", 0.5, 0.5, 0.5], ["Cl", "2m", 0.2072, 0, 0.3004], ["Cl", "2n", 0.1773, 0.5, 0.2887], ["Cl", "4o", 0.3711, 0.2662, 0.7318]], "relaxed_in": "r²SCAN+U (U = 1 eV on Np)", "starting_structure": "a calculated one from the Alexandria database"}, "values": {"is_altermagnet": false, "largest_spin_moment_within_a_sphere_μB": 2.87}, "ground_state": {"method": "r²SCAN+U", "program": "dft", "energy_above_hull_meV_per_atom": 81, "magnetic_order": "antiferromagnetic"}, "notes_on_the_results": {"notes": ["It isn't an altermagnet, since a translation takes one spin's atoms to the other's, which makes the two spins' bands the same at every k-point. None of the orders that were searched is one.", "The remaining notes are on the crystal's structure and ground state.", "The crystal's relaxation moved far from the starting structure.", "The crystal has moments on Ag, which has no U, and in our tests on such compounds so narrow a gap in r²SCAN+U was typically a seventh of HSE06's."]}}